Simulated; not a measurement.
{"formula": "CaAs", "space_group": "P6_3/mmc", "property": "orbital make-up of the electronic states", "method": {"name": "r²SCAN+rVV10, with Löwdin's projections of the states", "program": "our DFT code", "known_error": "In our tests on 61 crystals, our DFT code and VASP agreed within 0.05 eV on a centre and 1 point on a share nine times in ten, but another choice of orbitals often changes a share by 10 to 60% of itself, and typically moves a centre by 0.1 eV, or by 0.3 for an early metal's d and 0.7 for a metal's p."}, "notes": ["Our DFT code projects the states on free atoms' orbitals, made orthogonal by Löwdin's method, and our own script averages over energy, so counts and shares are approximate.", "A shell's centre is the mean energy of the middle 80% of its filled states, over all its element's atoms, and its marks are the means around their 10% and 90% points. Its count includes its share of the bonds, so a formally empty shell has one too.", "Energies are from the Fermi level, and states are counted down to −17 eV. A shell may have gaps between its marks, so its centre is a mean and needn't be a level. Weight in a distant band can pull a mark far out, and the centre too.", "Densities of states are of both spins, and are converged to about 5%, except beside narrow peaks and in dips. Those at the Fermi level are averaged over about 0.1 eV, so beside a steep edge they take in its tail.", "The rest of the states lies in shells that aren't named, such as most elements' outer s, or in no orbital, as between the atoms. Most metals' empty p shells aren't projected on, so their neighbours' counts and shares take in part of that weight.", "The empty d shell of Ca is projected on for the shares, and not for the counts.", "The d shell of Ca is wide enough to take in part of the neighbours' states, so its weight at the Fermi level can be too high.", "The remaining notes are on the crystal's structure and ground state.", "A measured crystal that otherwise matches it is reported with a distortion to a lower symmetry, which the calculated one lacks."], "structure": {"cell": {"a": 4.557, "c": 5.729}, "sites": [["Ca", "2c", "1/3", "2/3", 0.25], ["As", "2a", 0, 0, 0]], "relaxed_in": "r²SCAN+rVV10", "starting_structure": "a calculated one from the Alexandria database"}, "values": {"filled_shells": {"As 4s": {"electrons_per_atom": 1.8, "centre_eV": -10.02, "lower_mark_eV": -11.3, "upper_mark_eV": -7.3}, "As 4p": {"electrons_per_atom": 4.4, "centre_eV": -1.88, "lower_mark_eV": -3.8, "upper_mark_eV": -0.6}}, "states_at_the_fermi_level_per_eV_per_atom": 0.23, "mean_states_per_eV_per_atom_in_ranges_from_the_fermi_level": {"−1.5 to 0 eV": 0.67, "−0.3 to 0 eV": 0.26, "0 to 0.3 eV": 0.15, "0 to 1.5 eV": 0.13}, "shares_at_the_fermi_level_percent": {"As 4p": 74, "Ca 3d": 21, "As 4s": 4, "the rest": 2}, "states_at_the_fermi_level_per_eV_per_atom_of_its_element": {"Ca 3d": 0.096, "As 4s": 0.018, "As 4p": 0.34}}, "ground_state": {"method": "r²SCAN+rVV10", "program": "our DFT code", "energy_above_hull_meV_per_atom": 27, "magnetic_order": "none"}, "notes_on_the_results": {"notes": ["Within 1.5 eV of the Fermi level the density of states, per eV and atom and averaged over about 0.1 eV, is highest (0.95) at −0.95 eV. Within 1.5 eV of the Fermi level it is lowest (0.085) at +0.55 eV.", "The remaining notes are on the crystal's structure and ground state.", "The crystal lies 27 meV per atom above another structure of this formula, a measured one (COD 1537450) in space group P-62m."]}, "run_times": {"this_property": ["Our DFT code, r²SCAN+rVV10 single point with density of states, 2 runs (4 atoms, 320 k-points, 3,468-point k-mesh for the density of states): 17 to 18 s each on 4 vCPUs (Intel Xeon).", "Of these, the runs added for the analysis of the shells (methods run: r²SCAN+rVV10) used 68 vCPU-seconds.", "Of these, the runs added for the analysis of the Fermi level (methods run: r²SCAN+rVV10) used 72 vCPU-seconds.", "A calculation may also rest on runs that weren't added for it."]}}